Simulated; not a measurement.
{"formula": "C15H13MnN2O4", "space_group": "P-1", "property": "effective masses", "method": {"name": "r²SCAN+rVV10 without spin–orbit coupling or phonons, as the bare bands' conductivity masses, averaged over each edge's carriers at 300 K", "program": "The DFT code and BoltzTraP2 26.3.1"}, "notes": ["A carrier's mass is the harmonic mean over directions.", "The distance to the next band is the least at one k-point, among the states within 0.1 eV of the edge.", "A density-of-states mass gives the effective density of states at 300 K, and can lie under the conductivity mass where a band isn't parabolic.", "Values are capped at 50 mₑ. A heavier mass is only rough, and the interpolation's noise can make it far too light.", "Coordinates of k are in the reciprocal axes of the conventional cell.", "The remaining notes are on the crystal's structure and ground state.", "In a crystal of molecules, the gap in r²SCAN+rVV10 was typically 35 to 45% narrower than by G₀W₀ in our tests."], "caution": "Some of these results are doubtful; see the notes after them.", "structure": {"cell": {"a": 6.725, "b": 8.151, "c": 14.07, "alpha": 74.24, "beta": 82.62, "gamma": 68.54}, "sites": [["N", "2i", 0.0774, 0.3884, 0.3464], ["N", "2i", 0.3425, 0.4591, 0.2062], ["H", "2i", 0.0346, 0.7927, 0.7941], ["H", "2i", -0.0128, 0.4261, 0.1658], ["H", "2i", 0.0166, 0.8047, 0.5492], ["H", "2i", 0.1031, 0.5982, 0.9988], ["H", "2i", 0.0772, 0.831, 0.948], ["H", "2i", 0.0946, 0.2276, 0.9518], ["H", "2i", 0.0626, 0.8998, 0.199], ["H", "2i", 0.1474, 0.1574, 0.6867], ["H", "2i", 0.3174, 0.5848, 0.4808], ["H", "2i", 0.3894, 0.2498, 0.5519], ["H", "2i", 0.3358, 0.9414, 0.0686], ["H", "2i", 0.3859, 0.3351, 0.9739], ["H", "2i", 0.3924, 0.6388, 0.8809], ["Mn", "2i", 0.317, 0.2163, 0.2798], ["C", "2i", 0.0113, 0.2619, 0.0195], ["C", "2i", 0.0409, 0.5683, 0.3079], ["C", "2i", 0.0517, 0.6605, 0.5794], ["C", "2i", 0.0795, 0.2794, 0.1772], ["C", "2i", 0.1256, 0.2993, 0.6564], ["C", "2i", 0.1915, 0.6082, 0.2289], ["C", "2i", 0.1859, 0.7831, 0.18], ["C", "2i", 0.2214, 0.5355, 0.5415], ["C", "2i", 0.2597, 0.3512, 0.5807], ["C", "2i", 0.2463, 0.0232, 0.338], ["C", "2i", 0.3381, 0.8062, 0.1066], ["C", "2i", 0.4822, 0.8431, 0.6316], ["C", "2i", 0.4937, 0.9061, 0.7985], ["C", "2i", 0.4895, 0.4832, 0.1351], ["C", "2i", 0.5067, 0.3472, 0.9162], ["O", "2i", 0.1672, 0.2421, 0.0842], ["O", "2i", 0.1944, 0.8986, 0.3738], ["O", "2i", 0.3468, 0.8985, 0.5756], ["O", "2i", 0.369, 0.9841, 0.8503]], "relaxed_in": "r²SCAN+rVV10", "starting_structure": "a measured one from the Crystallography Open Database"}, "values": {"electron_mass_mₑ": "over 50", "electron_masses_by_direction_mₑ": {"at 8° from [1−10]": 23, "at 10° from [110]": "over 50", "at 9° from the normal to the ab plane": "over 50"}, "electron_density_of_states_mass_mₑ": 14, "effective_density_of_conduction_states_at_300_K_per_cm3": 1.4e+21, "conduction_bottom_at": "zone-boundary point k = (0.5, 0, 0.5)", "distance_to_the_next_conduction_band_eV": 0.03, "hole_mass_mₑ": 16, "hole_masses_by_direction_mₑ": {"at 14° from a": 8.2, "at 20° from the normal to the ab plane": 20, "at 24° from b": "over 50"}, "hole_density_of_states_mass_mₑ": 11, "effective_density_of_valence_states_at_300_K_per_cm3": 8.6e+20, "valence_top_at": "zone-boundary point k = (0, 0.5, 0)", "distance_to_the_next_valence_band_eV": 0.0}, "ground_state": {"method": "r²SCAN+rVV10", "program": "dft", "energy_above_hull_meV_per_atom": 277, "magnetic_order": "none"}, "notes_on_the_results": {"notes": ["Electrons, whose edge lies at the zone-boundary point k = (0.5, 0, 0.5): 22.8 mₑ at 8° from [1−10], 120 at 10° from [110] and 280 at 9° from the normal to the ab plane, with a harmonic mean of 54. Their density-of-states mass, with all bands and valleys, is 14.5 mₑ. At the edge's own wavevector, the next band lies 0.05 eV higher. Among the states within 0.1 eV of the edge, that vertical distance falls to about 0.03 eV.", "Holes, whose edge lies at the zone-boundary point k = (0, 0.5, 0): 8.20 mₑ at 14° from a, 19.7 at 20° from the normal to the ab plane and 57 at 24° from b, with a harmonic mean of 15.8. Their density-of-states mass, with all bands and valleys, is 10.5 mₑ. At the edge's own wavevector, the next band lies 0.05 eV lower. Among the states within 0.1 eV of the edge, that vertical distance falls to zero.", "HSE06 puts the valence top at zone-boundary point k = (0, 0.5, 0.5), so the holes' masses may differ from these.", "The remaining notes are on the crystal's structure and ground state.", "Its volume ends 8% smaller than in the measured structure from which it began. The calculation leaves out thermal and zero-point expansion."], "on_the_method": {"known_error": "We have no test on crystals of molecules or on bands as narrow as its electrons' and holes', whose masses depend strongly on the functional, and whose real carriers often hop as small polarons."}}, "run_times": {"this_property": ["r²SCAN+rVV10 single point with band energies, 6 runs (70 atoms, 18 k-points): from 9 s (bands at 7 k-points) to 2.1 min (bands at 123 k-points) on 16 vCPUs, summing to 5.9 min.", "BoltzTraP2, band interpolation and Boltzmann transport (70 atoms, 8 bands, 136 irreducible k-points): 6 s on 4 vCPUs (AMD EPYC).", "Together these used 95 vCPU-minutes."]}}